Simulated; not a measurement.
{"formula": "Ba2CaSeO6", "space_group": "Fm-3m", "property": "surface energy and band edges", "of": {"face": "(1 0 0)", "terminations": ["CaSeO4, with O at 1.82 Å beneath it as cut", "O, with 2 Ba at 0.23 Å beneath it as cut"]}, "method": {"name": "r²SCAN on a slab, with HSE06 for the band edges that are marked so", "program": "dft", "known_error": "In our tests on ten faces, ionisation energies were on average 0.4 eV off in HSE06 and 0.8 in r²SCAN, and up to 1.1 and 1.7 too low (MgO), and seven faces' affinities 0.3 and 0.4 eV off on average, and up to 0.9 and 1.2; the surface energy is untested."}, "notes": ["The band edges are the crystal's own, and leave out the face's states in the gap, which either side may hold.", "The cut breaks 23.8 Ba–O (2.91 Å), 3.0 Ca–O (2.28 Å) and 3.0 Se–O (1.82 Å) bonds per nm², for the two new faces together.", "The slab's two sides differ, so its energy and stress are their means, and any pair of numbers is in the order of the terminations.", "The slab is bare and stoichiometric. A learned potential (PET-OMat) chose its cut and starting positions, from which r²SCAN relaxed it, with its middle held. A reconstruction may have been missed.", "The remaining notes are on the crystal's structure and ground state.", "The gap in r²SCAN is typically 20 to 30% too narrow, by our tests."], "caution": "Some of these results are doubtful; see the notes after them.", "structure": {"cell": {"a": 8.203}, "sites": [["Ba", "8c", 0.25, 0.25, 0.25], ["Ca", "4a", 0, 0, 0], ["Se", "4b", 0.5, 0.5, 0.5], ["O", "24e", 0.2785, 0, 0]], "relaxed_in": "r²SCAN", "starting_structure": "a calculated one from the Materials Project", "slab": {"atoms": 50, "thickness_A": 20.5, "surface_cell": {"a": 5.8, "b": 5.8, "gamma": 90.0}}}, "values": {"mean_surface_energy_J_per_m2": 0.97, "ionisation_energy_eV": [5.71, 4.19], "electron_affinity_eV": [2.64, 1.12], "ionisation_energy_hse06_eV": [6.45, 4.94], "electron_affinity_hse06_eV": [2.19, 0.68], "filled_surface_states_above_valence_top_eV": 0.72, "empty_surface_states_below_conduction_bottom_eV": 0.48, "mean_tensile_surface_stress_averaged_over_directions_N_per_m": 1.7, "outer_atoms_move_out_from_slab_middle_A": [{"O": -0.04, "Se": -0.24, "Ca": 0.14}, {"O": -0.02}]}, "ground_state": {"method": "r²SCAN", "program": "dft", "energy_above_hull_meV_per_atom": 0, "magnetic_order": "none"}, "notes_on_the_results": {"notes": ["The face's states suggest that broken Se–O bonds are left dangling, and a face that rebonds can have a far lower energy and other band edges."]}, "run_times": {"this_property": ["The learned potential PET-OMat, first guess at the structure, which DFT may not use (10 atoms): 9 s on 4 vCPUs (Intel Xeon).", "The learned potential PET-OMat, screening and relaxations of candidate slabs, 3 runs (at most 128 atoms): from 49 s (1 face) to 4.0 min (7 faces) on 16 vCPUs (AMD EPYC), summing to 5.7 min.", "r²SCAN single point, 9 runs: from 8 s (10 atoms, 96 k-points) to 87 s (50 atoms, 16 k-points, cell with vacuum) on 4 vCPUs, summing to 5.4 min.", "r²SCAN single point, 4 runs (cell with vacuum): from 13 s (60 atoms, 8 k-points) to 51 s (60 atoms, 12 k-points) on 16 vCPUs, summing to 2.1 min.", "r²SCAN relaxation in a fixed cell, 2 runs (cell with vacuum): 25 s (30 atoms, 9 k-points, 4 steps) and 83 s (60 atoms, 6 k-points, 6 steps) on 4 vCPUs (Intel Xeon).", "r²SCAN relaxation in a fixed cell, 4 runs (cell with vacuum): from 21 s (60 atoms, 6 k-points, 8 steps) to 77 s (100 atoms, 6 k-points, 6 steps) on 16 vCPUs, summing to 2.5 min.", "r²SCAN single point with band energies, 3 runs (cell with vacuum): from 61 s (50 atoms, 16 k-points, bands at 17 k-points) to 85 s (60 atoms, 12 k-points, bands at 22 k-points) on 16 vCPUs, summing to 3.5 min.", "r²SCAN single point with band energies (10 atoms, 4×4×4 k-mesh, bands at 1 k-point): 8 s on 4 vCPUs (Intel Xeon).", "HSE06 single point with band energies (10 atoms, 4×4×4 k-mesh, bands at 1 k-point): 9 s on 16 vCPUs (AMD EPYC).", "HSE06 single point, 3 runs (cell with vacuum): from 16 s (30 atoms, 9 k-points) to 54 s (60 atoms, 6 k-points) on 16 vCPUs (AMD EPYC), summing to 1.7 min.", "Together these used 4.7 vCPU-hours.", "These runs were for 3 cuts of its faces together."]}}